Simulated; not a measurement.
{"material": "Fm-3m Co₂MnAl(100) on I4₁/amd Sn(110)", "family": "joints between two conductors", "design": {"substrate": "Sn", "film": "Co2MnAl", "fit": 1}, "method": "One abrupt interface between two stoichiometric slabs in vacuum, at 0 K, with the film strained to the substrate. Indices are on the axes of each space group's standard setting. Each crystal was relaxed beforehand in r²SCAN+rVV10 in VASP. The learned potential PET-MAD ranked its faces and endings, and with D3 chose the arrangement, and but for magnetic metals and some other magnets set the film's thinning and inner displacements and each slab's far face, which DFT holds as they are. r²SCAN+rVV10 in our DFT code (PAW, 480 eV, dipole correction) relaxed up to 6 Å on each side of the interface, and the same atoms of each slab alone, for up to three pairs of endings. The values are those of the pair with the highest work of separation less the cost of its two cuts, which is the potential's less what the bare slabs gain in DFT.", "check_against_measurements": {"summary": "The works were compared with published values for 30 pairs. The 6 pairs of solid elements, whose values rest on estimated surface energies, were 0.27 J/m² off (root mean square), but the 24 of a metal on a carbide, nitride or boride, mostly measured as liquid drops and then raised by 28% (the median by which the solid metals' calculated surface energies exceed their liquids' measured surface tensions), were 1.3 J/m² too high on average, and their differences hardly beat predicting none (1.15 against 1.26 J/m²). The work functions of 41 faces, nearly all of elements, were 0.31 eV off, and 0.11 eV too low on average. Works between other compounds, and the distance, are unchecked. About a fifth of the library was added after this comparison: most of its magnets, ordered alloys and semimetals, every crystal of over 24 atoms, and those with Pr, Nd or a noble gas.", "properties": {"work of separation": {"bar": "missed, with an error in a change of 1.18 J/m², against a bar of 0.45 and 1.44 for predicting no change", "least_change_taken_as_resolved": "1.45 J/m²"}, "contact potential": {"bar": "missed, with an error in a change of 0.41 eV, against a bar of 0.30 and 0.82 for predicting no change", "least_change_taken_as_resolved": "0.45 eV"}}}, "warnings": ["r²SCAN often makes a magnetic metal's moments too large, as it may Co₂MnAl's.", "Nothing tests how far the two crystals would react in time, or whether this interface could be grown. Other faces, endings or oxygen contents can give very different values."], "caution": "Some of these results are doubtful; see the notes after them.", "substrate": {"formula": "Sn", "space_group": "I4_1/amd", "lattice_lengths_A": [5.836, 5.836, 3.185], "face": "(110)", "cells_in_the_ending": 1, "outer_planes_before_relaxing": "Sn, Sn at 2.1 Å", "bare_work_function_eV": 4.56}, "film": {"formula": "Co2MnAl", "space_group": "Fm-3m", "lattice_lengths_A": [5.646, 5.646, 5.646], "face": "(100)", "cells_in_the_ending": 1, "outer_planes_before_relaxing": "Co₂, MnAl at 1.4 Å, Co₂ at 2.8 Å", "on_the_relaxed_bare_face": "each element's outermost atom lies at a depth of 0.0 Å for Co, 1.6 Å for Al and 1.6 Å for Mn", "note": "The lattice lengths are the unstrained crystal's, and the bare levels the strained film's.", "bare_work_function_eV": 4.39}, "fit": "4 cells of Co₂MnAl(100) on 5 of Sn(110), with [01-1] along [1-10], in 65.7 Å² and 110 atoms; the film is strained by +3.4% and −0.3% in the plane and −1.7% along its normal", "values": {"work_of_separation_J_per_m2": 3.08, "shortest_distance_across_A": 2.46, "contact_potential_eV": -0.17}, "standard_errors": {}, "definitions": {"work_of_separation_J_per_m2": "The energy to part the interface into two relaxed slabs, with the film still strained.", "shortest_distance_across_A": "The shortest distance between an atom of the substrate and one of the film.", "contact_potential_eV": "The film's work function less the substrate's, on the bare faces that join."}, "search": ["the learned potential PET-MAD, with D3's dispersion, relaxed 32 placings of 2 pairs of endings, and has a work of separation of 3.02 J/m² for this one", "Sn ends, before relaxing and in one cell of its face, in Sn, Sn at 2.1 Å", "Co₂MnAl ends, before relaxing and in one cell of its face, in Co₂, MnAl at 1.4 Å, Co₂ at 2.8 Å", "the potential has no spin, and was given Ni in place of Co and Cr in place of Mn", "in the search, magnetic Co₂MnAl kept its bulk's structure throughout"], "other_endings": ["in the same DFT with Co₂MnAl ending in MnAl, Co₂ at 1.4 Å, MnAl at 2.8 Å, which ranks 1.72 J/m² behind: contact potential −0.76 eV and work of separation 1.46 J/m², with a bare work function of 3.80 eV for Co₂MnAl and Mn–Sn nearest across (its joined cell's furthest atom, of Sn, moved 0.37 Å)"], "bonding": "shortest distance across 2.46 Å (Co–Sn, the film's atom first); contacts within 1.17 times their covalent radii and 0.7 Å of both atoms' shortest: Co–Sn 36.5 per nm² at 2.46–2.74 Å, Mn–Sn 6.1 per nm² at 3.04–3.07 Å", "magnetism": ["bulk Co₂MnAl is ferromagnetic, with 0.8 µB on Co and 2.9 µB on Mn and 4.1 µB for each formula unit, which came lowest from 10 collinear starts in VASP's r²SCAN before it was relaxed, by 54 meV for each magnetic atom; longer and non-collinear orders weren't tried, and the real crystal's may differ", "in our DFT code's spheres, which differ from VASP's, its magnetic atoms nearest the interface have 0.7 to 1.2 µB on Co, against 1.8 to 1.9 µB on Co at the bare face; inside the slab they have 2.9 µB on Mn and 0.9 µB on Co", "with spins started as in the bulk, the joined cell has 93.0 µB, and its parts 100.3"], "moments_of_the_structures_atoms_bohr_magnetons": [0.01, 0.0, 0.0, 0.01, -0.02, -0.01, 0.01, 0.0, -0.01, 0.01, 0.0, -0.02, 0.02, 0.0, 0.01, 0.0, 0.0, -0.02, 0.01, 0.01, 0.01, 0.01, 0.0, -0.01, 0.01, 0.0, 0.01, 0.01, 0.0, -0.02, 3.67, -0.09, 1.13, 1.11, 2.87, -0.1, 0.88, 0.87, 2.86, -0.1, 0.88, 0.91, 2.89, -0.1, 1.01, 0.97, 2.99, -0.09, 1.11, 1.22, 3.67, -0.09, 1.13, 1.12, 2.87, -0.1, 0.88, 0.87, 2.86, -0.1, 0.88, 0.88, 2.89, -0.1, 0.89, 0.97, 2.95, -0.09, 1.15, 0.71, 3.67, -0.09, 1.13, 1.11, 2.87, -0.1, 0.87, 0.87, 2.86, -0.1, 0.88, 0.87, 2.86, -0.1, 0.99, 0.97, 2.98, -0.09, 1.14, 0.91, 3.67, -0.09, 1.13, 1.11, 2.87, -0.1, 0.87, 0.87, 2.86, -0.1, 0.88, 0.87, 2.86, -0.1, 0.99, 0.97, 2.95, -0.09, 1.12, 0.91], "structure": {"cell_A": [[0.0, 8.254, 0.0], [-7.963, 4.127, 0.0], [0.0, 0.0, 38.4]], "symbols": "Sn Sn Sn Sn Sn Sn Sn Sn Sn Sn Sn Sn Sn Sn Sn Sn Sn Sn Sn Sn Sn Sn Sn Sn Sn Sn Sn Sn Sn Sn Mn Al Co Co Mn Al Co Co Mn Al Co Co Mn Al Co Co Mn Al Co Co Mn Al Co Co Mn Al Co Co Mn Al Co Co Mn Al Co Co Mn Al Co Co Mn Al Co Co Mn Al Co Co Mn Al Co Co Mn Al Co Co Mn Al Co Co Mn Al Co Co Mn Al Co Co Mn Al Co Co Mn Al Co Co Mn Al Co Co", "substrate_atoms": 30, "positions_from_the_learned_potential_A": [[-4.77, 8.26, 6.87], [-5.56, 10.32, 8.85], [-6.36, 8.26, 10.99], [-4.01, 10.28, 13.17], [-4.81, 8.23, 17.16], [-7.08, 10.29, 17.29], [-3.18, 4.13, 6.87], [-3.97, 6.2, 8.85], [-4.77, 4.13, 10.99], [-2.44, 6.19, 13.0], [-2.51, 4.0, 15.0], [-4.8, 4.11, 17.24], [-1.59, 8.26, 6.87], [-2.38, 2.07, 8.85], [-3.18, 8.26, 10.99], [-0.79, 2.06, 12.96], [-2.18, 8.38, 14.98], [-2.55, 2.02, 17.34], [-7.96, 8.26, 6.87], [-0.79, 6.2, 8.85], [-1.58, 4.13, 10.99], [-7.09, 10.3, 12.99], [-7.35, 8.13, 14.99], [-2.54, 6.18, 17.29], [-6.37, 4.13, 6.87], [-7.16, 6.2, 8.85], [-7.95, 4.13, 10.99], [-5.53, 6.22, 13.15], [-7.03, 4.25, 14.98], [-7.07, 6.18, 17.34], [-2.81, 2.04, 31.53], [-0.82, 8.23, 31.53], [-2.81, 8.23, 30.15], [-0.82, 2.04, 30.15], [-0.82, 8.23, 28.76], [-2.81, 2.04, 28.76], [-0.82, 2.04, 27.37], [-2.81, 8.23, 27.37], [-2.81, 2.04, 25.99], [-0.82, 8.23, 25.99], [-2.81, 8.23, 24.6], [-0.82, 2.04, 24.6], [-0.82, 8.23, 23.21], [-2.81, 2.04, 23.21], [-0.82, 2.04, 21.82], [-2.81, 8.23, 21.82], [-2.81, 2.04, 20.44], [-0.82, 8.23, 20.44], [-2.81, 8.23, 19.05], [-0.82, 2.04, 19.05], [-2.81, 6.16, 31.53], [-0.82, 4.1, 31.53], [-2.81, 4.1, 30.15], [-0.82, 6.16, 30.15], [-0.82, 4.1, 28.76], [-2.81, 6.16, 28.76], [-0.82, 6.16, 27.37], [-2.81, 4.1, 27.37], [-2.81, 6.16, 25.99], [-0.82, 4.1, 25.99], [-2.81, 4.1, 24.6], [-0.82, 6.16, 24.6], [-0.82, 4.1, 23.21], [-2.81, 6.16, 23.21], [-0.82, 6.16, 21.82], [-2.81, 4.1, 21.82], [-2.81, 6.16, 20.44], [-0.82, 4.1, 20.44], [-2.81, 4.1, 19.05], [-0.82, 6.16, 19.05], [-6.8, 6.16, 31.53], [-4.8, 4.1, 31.53], [-6.8, 4.1, 30.15], [-4.8, 6.16, 30.15], [-4.8, 4.1, 28.76], [-6.8, 6.16, 28.76], [-4.8, 6.16, 27.37], [-6.8, 4.1, 27.37], [-6.8, 6.16, 25.99], [-4.8, 4.1, 25.99], [-6.8, 4.1, 24.6], [-4.8, 6.16, 24.6], [-4.8, 4.1, 23.21], [-6.8, 6.16, 23.21], [-4.8, 6.16, 21.82], [-6.8, 4.1, 21.82], [-6.8, 6.16, 20.44], [-4.8, 4.1, 20.44], [-6.8, 4.1, 19.05], [-4.8, 6.16, 19.05], [-6.8, 10.29, 31.53], [-4.8, 8.23, 31.53], [-6.8, 8.23, 30.15], [-4.8, 10.29, 30.15], [-4.8, 8.23, 28.76], [-6.8, 10.29, 28.76], [-4.8, 10.29, 27.37], [-6.8, 8.23, 27.37], [-6.8, 10.29, 25.99], [-4.8, 8.23, 25.99], [-6.8, 8.23, 24.6], [-4.8, 10.29, 24.6], [-4.8, 8.23, 23.21], [-6.8, 10.29, 23.21], [-4.8, 10.29, 21.82], [-6.8, 8.23, 21.82], [-6.8, 10.29, 20.44], [-4.8, 8.23, 20.44], [-6.8, 8.23, 19.05], [-4.8, 10.29, 19.05]], "relaxed_positions_A": [[-4.77, 8.26, 6.87], [-5.56, 10.32, 8.85], [-6.36, 8.26, 10.99], [-4.03, 10.25, 13.15], [-4.8, 8.23, 17.19], [-7.1, 10.28, 17.31], [-3.18, 4.13, 6.87], [-3.97, 6.2, 8.85], [-4.77, 4.13, 10.99], [-2.43, 6.2, 12.99], [-2.55, 3.98, 15.0], [-4.8, 4.1, 17.23], [-1.59, 8.26, 6.87], [-2.38, 2.07, 8.85], [-3.18, 8.26, 10.99], [-0.8, 2.06, 12.97], [-2.29, 8.39, 14.99], [-2.51, 2.04, 17.35], [-7.96, 8.26, 6.87], [-0.79, 6.2, 8.85], [-1.58, 4.13, 10.99], [-7.13, 10.31, 12.99], [-7.26, 8.12, 15.0], [-2.5, 6.19, 17.31], [-6.37, 4.13, 6.87], [-7.16, 6.2, 8.85], [-7.95, 4.13, 10.99], [-5.52, 6.26, 13.15], [-7.0, 4.27, 14.99], [-7.09, 6.17, 17.35], [-2.81, 2.04, 31.49], [-0.82, 8.23, 31.49], [-2.81, 8.23, 30.11], [-0.82, 2.04, 30.11], [-0.82, 8.23, 28.72], [-2.81, 2.04, 28.72], [-0.82, 2.04, 27.33], [-2.81, 8.23, 27.33], [-2.81, 2.04, 25.95], [-0.82, 8.23, 25.95], [-2.81, 8.23, 24.56], [-0.82, 2.04, 24.56], [-0.82, 8.23, 23.16], [-2.81, 2.04, 23.16], [-0.82, 2.04, 21.75], [-2.84, 8.23, 21.77], [-2.86, 2.04, 20.37], [-0.82, 8.19, 20.42], [-2.75, 8.23, 18.96], [-0.82, 2.04, 19.13], [-2.81, 6.17, 31.49], [-0.82, 4.1, 31.49], [-2.81, 4.1, 30.11], [-0.82, 6.17, 30.11], [-0.82, 4.1, 28.72], [-2.81, 6.17, 28.72], [-0.82, 6.17, 27.33], [-2.81, 4.1, 27.33], [-2.81, 6.17, 25.95], [-0.82, 4.1, 25.95], [-2.81, 4.1, 24.56], [-0.82, 6.17, 24.56], [-0.82, 4.1, 23.16], [-2.81, 6.17, 23.16], [-0.82, 6.17, 21.78], [-2.84, 4.11, 21.77], [-2.85, 6.17, 20.36], [-0.83, 4.14, 20.42], [-2.76, 4.11, 18.95], [-0.82, 6.16, 19.11], [-6.8, 6.17, 31.49], [-4.8, 4.1, 31.49], [-6.8, 4.1, 30.11], [-4.8, 6.17, 30.11], [-4.8, 4.1, 28.72], [-6.8, 6.17, 28.72], [-4.8, 6.17, 27.33], [-6.8, 4.1, 27.33], [-6.8, 6.17, 25.95], [-4.8, 4.1, 25.95], [-6.8, 4.1, 24.56], [-4.8, 6.17, 24.56], [-4.8, 4.1, 23.16], [-6.8, 6.17, 23.16], [-4.8, 6.16, 21.77], [-6.77, 4.1, 21.77], [-6.74, 6.17, 20.38], [-4.8, 4.1, 20.33], [-6.85, 4.1, 18.95], [-4.8, 6.18, 18.8], [-6.8, 10.29, 31.49], [-4.8, 8.23, 31.49], [-6.8, 8.23, 30.11], [-4.8, 10.29, 30.11], [-4.8, 8.23, 28.72], [-6.8, 10.29, 28.72], [-4.8, 10.29, 27.33], [-6.8, 8.23, 27.33], [-6.8, 10.29, 25.95], [-4.8, 8.23, 25.95], [-6.8, 8.23, 24.56], [-4.8, 10.29, 24.56], [-4.8, 8.23, 23.16], [-6.8, 10.29, 23.16], [-4.81, 10.29, 21.77], [-6.77, 8.23, 21.77], [-6.76, 10.29, 20.36], [-4.8, 8.23, 20.33], [-6.87, 8.23, 18.96], [-4.81, 10.28, 18.8]], "largest_force_eV_per_A": 0.05}, "notes_on_the_results": {"warnings": ["The joined cell has rearranged, moving an atom of Sn in Sn by 2.2 Å, and another search could end elsewhere.", "In the joined cell, through much of the slab of Sn, some distances between neighbours have changed by about 0.5 Å beyond any strain, so it may no longer have the structure that is named."]}, "run_times": ["structure search with the learned potential PET-MAD and D3 (110 atoms): 147 s on 16 vCPUs (AMD EPYC).", "r²SCAN+rVV10 relaxation of a slab in our DFT code (110 atoms): 3,047 s on 16 vCPUs (AMD EPYC).", "r²SCAN+rVV10 single point of a slab in our DFT code, 2 runs (110 atoms): 308 to 404 s each on 60 vCPUs (Intel Xeon).", "r²SCAN+rVV10 relaxation of a slab in our DFT code, 4 runs (30 to 110 atoms): 54 to 1,070 s each on 16 vCPUs (AMD EPYC, Intel Xeon).", "r²SCAN+rVV10 single point of a slab in our DFT code, 3 runs (30 to 80 atoms): 23 to 432 s each on 16 vCPUs (AMD EPYC)."]}